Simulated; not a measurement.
{"formula": "Ba2Mg5In3", "space_group": "P-4m2", "property": "plasma frequency and Fermi velocity", "method": {"name": "r²SCAN", "program": "The DFT code and BoltzTraP2 26.3.1", "known_error": "In our tests on 28 metals, its plasma frequencies missed the measured ones by 13% in the median and were mostly too high, most of all in the magnets Fe and FeSn, at 1.7 and 2.6 times the measured."}, "notes": ["BoltzTraP2 interpolated the bands from 440 irreducible k-points. The sums over the Fermi surface are at 300 K, without spin–orbit coupling. The plasma frequency is Drude's, unscreened. All electrons are taken to have one mean free path λ, which isn't calculated. Correlations that make electrons heavier are left out."], "values": {"plasma_frequency_eV": 4.06, "rms_fermi_velocity_1e5_m_per_s": 5.96, "resistivity_times_mean_free_path_1e-16_ohm_m2": 18.9, "lowest_plasma_frequency_eV": 2.97, "highest_plasma_frequency_eV": 4.5, "resistivity_times_mean_free_path_along_best_axis_1e-16_ohm_m2": 15.4, "resistivity_times_mean_free_path_along_worst_axis_1e-16_ohm_m2": 35.0}, "structure": {"cell": {"a": 4.824, "c": 13.146}, "sites": [["Ba", "2g", 0, 0.5, 0.2661], ["Mg", "1a", 0, 0, 0], ["Mg", "1b", 0.5, 0.5, 0], ["Mg", "1c", 0.5, 0.5, 0.5], ["Mg", "2g", 0, 0.5, 0.8556], ["In", "1d", 0, 0, 0.5], ["In", "2g", 0, 0.5, 0.6335]], "relaxed_in": "r²SCAN", "starting_structure": "a calculated one from the Alexandria database"}, "ground_state": {"method": "r²SCAN", "program": "dft", "energy_above_hull_meV_per_atom": 86, "magnetic_order": "none"}, "notes_on_the_results": {"notes": ["The plasma frequency is 4.50 eV in the ab plane and 2.97 along c, with a root mean square of 4.06. On their own k-mesh, these sums have 0.54 states per eV and atom at the Fermi level.", "The resistivity times λ is 15.4 × 10⁻¹⁶ Ω m² in the ab plane and 35.0 along c, with a harmonic mean of 18.9.", "The remaining notes are on the crystal's structure and ground state.", "Another structure of this formula, one from Alexandria in space group Ibam, lies 45 meV per atom below the crystal."]}, "run_times": {"this_property": ["r²SCAN single point with band energies (10 atoms, 144 k-points, bands at 40 k-points): 23 s on 4 vCPUs (Intel Xeon).", "r²SCAN single point with band energies, 6 runs (10 atoms, 144 k-points): from 13 s (bands at 84 k-points) to 57 s (bands at 320 k-points) on 16 vCPUs, summing to 3.6 min.", "BoltzTraP2, band interpolation and Boltzmann transport, 4 runs (10 atoms, 7 bands): from 3 s (40 irreducible k-points) to 5 s (440 irreducible k-points) on 4 vCPUs (AMD EPYC), summing to 15 s.", "Together these used 60 vCPU-minutes."]}}